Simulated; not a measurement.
{"formula": "BaMg10Zn2", "space_group": "Fmmm", "property": "electric field gradients and quadrupole couplings", "method": {"name": "r²SCAN", "program": "dft", "known_error": "In our tests on 74 crystals, 83 quadrupole couplings of various elements lay typically 10% from the measured ones, and within 25% four times in five, though small ones can be far off."}, "caution": "Some of these results are doubtful; see the notes after them.", "values": {"sites": null}, "structure": {"cell": {"a": 5.759, "b": 14.459, "c": 14.631}, "sites": [["Ba", "4a", 0, 0, 0], ["Mg", "8e", 0.25, 0.25, 0], ["Mg", "16m", 0, 0.1061, 0.3826], ["Mg", "16m", 0, 0.1716, 0.1818], ["Zn", "8d", 0.25, 0, 0.25]], "relaxed_in": "r²SCAN", "starting_structure": "a calculated one from the Alexandria database"}, "ground_state": {"method": "r²SCAN", "program": "dft", "energy_above_hull_meV_per_atom": 33, "magnetic_order": "none"}, "notes_on_the_results": {"notes": ["The gradients are for atoms at rest. Vzz is the tensor's principal value of largest size, in 10²¹ V/m², and η its asymmetry. C_Q is the size of eQVzz/h, for ⁶⁷Zn, which has spin 5/2 and Q = +122 mb (Stone, IAEA, INDC(NDS)-0833, 2021). A site's number counts its element's sites in the structure's order. None is given as a value, since a gradient at Zn didn't settle.", "The gradient at Zn didn't settle, since its Vzz of about +0.99 changes by 0.82 on a coarser mesh of k-points.", "Vzz at other sites: Ba −2.81, Mg1 +0.28, Mg2 −0.59 (with η = 0.85, so of unsure sign), Mg3 +0.25. Vzz at Mg3 is unsure, since it changes much with the k-points.", "At another element's site that isn't called unsure, a coarser mesh of k-points may change the gradient by up to a quarter, or by 0.04 × 10²¹ V/m² where it is small."]}, "run_times": {"this_property": ["r²SCAN single point with electric field gradients, 2 runs (13 atoms): 11 s (320 k-points) and 19 s (768 k-points) on 16 vCPUs (AMD EPYC)."]}}